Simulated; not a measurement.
{"formula": "ZnO", "space_group": "P6_3mc", "property": "point defect", "of": {"defect": "Cu on Zn's site", "site": ["Zn", "2b", "1/3", "2/3", 0.8333]}, "method": {"name": "r²SCAN supercell at one k-point, searched from several starting structures in PBEsol, corrected for its size, and set against HSE06's band edges", "program": "VASP 6.6.1, with our DFT code for the band edges and the permittivity, and pydefect 0.10.1 for the correction", "known_error": "Twenty-nine levels of Ti to Cu, nearly all in tetrahedral semiconductors, were 0.2 eV from measured ones on average, but both in gaps of over 3.5 eV were 0.8 too high; formation energies were 0.5 eV off for Schottky and Frenkel pairs, nearly all in halides, and a like calculation of neutral oxygen vacancies was 0.8 eV off."}, "notes": ["Where Cu has a partly filled d or f shell, its levels are less sure, since r²SCAN misplaces such a shell.", "O₂ is taken as no richer than at 1000 K and 1 bar, and all else is at 0 K.", "Each charge's spin was chosen at a k-point that splits degenerate levels, and in PBEsol unless another came close there, so a higher one may be the true one. Only the nearest neighbours are listed, so longer bonds may be left out. HSE06 often makes so wide a gap too narrow, by a few tenths of an eV or, in the widest, by over 2 eV, so levels may lie further from one edge or both than is given, and one just inside the true gap may be missed. The edges' error also passes into the formation energies of charged states, and of those with a shallow or localised carrier.", "The remaining notes are on the crystal's structure and ground state.", "A crystal with this formula and space group has been made, but this one began from another, predicted structure, and needn't have the same arrangement of atoms.", "The gap of an oxide of Zn, Cd, In or tetravalent Sn in r²SCAN is often half the real one."], "caution": "Some of these results are doubtful; see the notes after them.", "values": {"host_band_gap_eV": 2.44, "stable_charges": null, "transition_levels": [{"charges": "+1/0", "above_valence_band_eV": null, "below_conduction_band_eV": null}], "formation_energy_with_fermi_level_at_valence_band_top_eV": {"+1": null, "0": 0.82, "-1": 3.37}, "formation_energy_with_fermi_level_in_mid_gap_eV": 0.82, "growth_for_these_energies": {"favours_the_defect": "most", "chemical_potentials_from_elements_at_0_K_eV": {"Cu": -0.44, "Zn": -2.16}, "in_equilibrium_with": ["solid CuO from the Materials Project"]}, "unpaired_electrons": {"+1": 2, "0": 1}}, "structure": {"cell": {"a": 3.224, "c": 15.732}, "sites": [["Zn", "2a", 0, 0, 0], ["Zn", "2b", "1/3", "2/3", 0.1665], ["Zn", "2b", "1/3", "2/3", 0.8333], ["O", "2a", 0, 0, 0.1252], ["O", "2b", "1/3", "2/3", 0.292], ["O", "2b", "1/3", "2/3", 0.9588]], "relaxed_in": "r²SCAN", "starting_structure": "a calculated one from the Open Quantum Materials Database"}, "ground_state": {"method": "r²SCAN", "program": "our DFT code", "energy_above_hull_meV_per_atom": 6, "magnetic_order": "none"}, "notes_on_the_results": {"notes": ["Charges from +3 to −3 were calculated, in a supercell of 108 atoms whose images lie 9.7 Å apart. There, at one mean-value k-point, away from Γ, VASP relaxed 24 defect structures with PBEsol, and then, with r²SCAN, the best at each charge that the defect held. A relaxation stops, often at its first step in the second functional, once it is predicted to gain under 4 meV more in the first or 8 meV in the second, and that gain is counted. One that runs out of steps may have up to 50 meV left. The size correction (after Kumagai and Oba) uses a static permittivity of 9.1 to 9.4 by axis. Of three sites it is on the one that is lowest at a charge of −1, by 0.03 and 0.03 eV in PBEsol. Its other charges were started only there, and on another site its levels may differ.", "Aligned by the mean electrostatic potential, HSE06's valence-band top lies 0.91 eV below r²SCAN's, and its conduction-band bottom 0.37 eV above r²SCAN's, whose gap is 1.16 eV with the supercell's settings. Unless it is said below, a deep level stays put while those edges move, so its depth changes by that edge's shift.", "No negative state was found to be stable in the gap (though the crossing (0/−1) lies only 0.11 eV inside the conduction band).", "At a charge of 0, with one unpaired electron and 67% of the atoms' spin on one Cu, it has 4 O at 1.94 to 2.03 Å, where Zn had 4 O at 1.97 Å. At a charge of +1, with two unpaired electrons and 42% of the atoms' spin on one Cu, it has 4 O at 1.93 Å, where Zn had 4 O at 1.97 Å.", "The following capture's numbers are only for information, and aren't settled, since the energy of one of its two charges isn't. At a charge of +1 the defect can capture an electron from the conduction-band bottom, which frees 1.50 eV. The atoms then move, by 1.0 amu^½ Å in mass-weighted distance, and give 0.33 eV to phonons, so the emission peaks at 1.17 eV. Of that relaxation, 0.15 eV is the correction for the cell's size, mostly for the ions' polarisation beyond it. The motion and its forces are only those within the cell. By the forces that set off that motion, the phonons' mean energy is 61 meV. That makes the band 0.33 eV wide at half its height in the cold, and 0.37 eV at 300 K. The classical barrier to capture and the Huang–Rhys factor are too sensitive to the small forces that were left on the initial structure to be given. Any error in HSE06's gap passes into these energies. Stiff modes rule the phonons' mean energy, so a Huang–Rhys factor made from it would be a lower bound. This isn't the light of a transition within Cu's own d or f shells, which wasn't calculated. In our tests in GaN, this method's emission peaks were 0.15 to 0.9 eV too low.", "This method gives each carrier all of its band edge's move from r²SCAN to HSE06, or none of it, though a carrier may really take a part. Carriers that several atoms near the defect share are given none, which may leave the calculated state too low at a charge of +1. Carriers in a wide orbital are given all of it, which raises the calculated state by 3.7 eV at a charge of +3, and may be too much. So the energy at a charge of +3 or +1 turns on that, and isn't settled. That leaves the list of stable charges and the level (+1/0) unsettled.", "These numbers aren't settled, and are only for information. The charges that came out stable are +1 and 0. With the Fermi level at the valence-band top, the formation energy came out at 2.95 eV at a charge of +3 and −0.12 eV at +1. Counted from the valence-band top, the runs put the level (+1/0) at 0.94 eV.", "The remaining notes are on the crystal's structure and ground state.", "The crystal lies 6 meV per atom above another structure of this formula, a measured one (COD 2300450) in space group P6_3mc too but with its atoms arranged differently."]}, "run_times": {"this_property": ["Our DFT code, r²SCAN single point (12 atoms, 98 k-points): 8 s on 4 vCPUs (AMD EPYC).", "Our DFT code, HSE06 single point (12 atoms, 162 k-points): 40 s on 16 vCPUs (AMD EPYC).", "Our DFT code, r²SCAN single point with band energies (12 atoms, 162 k-points, bands at 4 k-points): 9 s on 4 vCPUs (AMD EPYC).", "Our DFT code, r²SCAN DFPT Γ-point phonons, permittivity and Born charges with their ground state (12 atoms, 200 k-points, 675-point k-mesh for the density and further k-points of its own for the field's response): 90 s on 16 vCPUs (AMD EPYC).", "pydefect, finite-size charge corrections, 26 runs: 2 to 4 s each on 4 vCPUs, summing to 80 s.", "Its runs, timed or not, include those on the perfect crystal, and any on an element, but not those behind its hull of competing phases."]}}